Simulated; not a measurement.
{"formula": "CoPS", "space_group": "Pca2_1", "property": "Raman spectrum", "method": {"name": "harmonic modes at Γ, from force constants, Born charges and Raman tensors by perturbation theory in r²SCAN, with Placzek's formula for a powder's areas at 532 nm and 300 K, off resonance", "program": "The DFT code, with our own scripts for the modes, their symmetries and their areas", "known_error": "In our tests on 40 insulators, half of 110 measured Raman lines were met within 1.4%, and nine in ten within 7%; the line of largest area was the one that is measured strongest in 8 of 10 crystals (whose spectra we took from memory), and no efficiency was set against a measured one."}, "notes": ["Strongest means of largest area. Widths aren't calculated, and a narrow line may stand taller.", "Only a few kinds of bond are examined in naming a mode's motion, so it may also stretch others.", "Stability away from Γ wasn't calculated.", "The remaining notes are on the crystal's structure and ground state.", "The gap in r²SCAN is typically 20 to 30% too narrow, by our tests."], "caution": "Some of these results are doubtful; see the notes after them.", "structure": {"cell": {"a": 5.401, "b": 5.422, "c": 5.39}, "sites": [["Co", "4a", 0.0044, 0.2464, 0], ["P", "4a", 0.1152, 0.1307, 0.3835], ["S", "4a", 0.1143, 0.6373, 0.1119]], "relaxed_in": "r²SCAN", "starting_structure": "a calculated one from the Open Quantum Materials Database"}, "values": {"lines_allowed_by_symmetry": 33, "strongest_line_cm-1": 372, "strongest_line_percent_of_area": 21, "strongest_line_efficiency_1e-9_per_cm_per_sr": 1200, "total_efficiency_1e-9_per_cm_per_sr": 5500, "lines": [{"frequency_cm-1": 207, "symmetry": "A2", "area_percent_of_strongest": "<1", "kinetic_energy_and_motion": "Co 58%, P 22%, S 19%"}, {"frequency_cm-1": 208, "symmetry": "B2", "area_percent_of_strongest": 10, "kinetic_energy_and_motion": "Co 58%, P 22%, S 20%"}, {"frequency_cm-1": 208, "symmetry": "A1", "area_percent_of_strongest": 23, "kinetic_energy_and_motion": "Co 58%, S 22%, P 20%"}, {"frequency_cm-1": 209, "symmetry": "B1", "area_percent_of_strongest": 2, "kinetic_energy_and_motion": "Co 58%, S 23%, P 19%"}, {"frequency_cm-1": 230, "symmetry": "A2", "area_percent_of_strongest": 10, "kinetic_energy_and_motion": "Co 65%, P 18%, S 17%"}, {"frequency_cm-1": 231, "symmetry": "A2", "area_percent_of_strongest": 14, "kinetic_energy_and_motion": "Co 66%, P 18%, S 16%"}, {"frequency_cm-1": 288, "symmetry": "B2", "area_percent_of_strongest": "<1", "kinetic_energy_and_motion": "Co 91%"}, {"frequency_cm-1": 288, "symmetry": "B1", "area_percent_of_strongest": "<1", "kinetic_energy_and_motion": "Co 91%"}, {"frequency_cm-1": 291, "symmetry": "A1", "area_percent_of_strongest": 46, "kinetic_energy_and_motion": "Co 91%"}, {"frequency_cm-1": 323, "symmetry": "A2", "area_percent_of_strongest": "<1", "kinetic_energy_and_motion": "Co 41%, P 31%, S 28%"}, {"frequency_cm-1": 331, "symmetry": "A1", "area_percent_of_strongest": 48, "kinetic_energy_and_motion": "S 71%, P 27%"}, {"frequency_cm-1": 334, "symmetry": "A1", "area_percent_of_strongest": 68, "kinetic_energy_and_motion": "S 66%, P 31%"}, {"frequency_cm-1": 338, "symmetry": "A1", "area_percent_of_strongest": 4, "kinetic_energy_and_motion": "Co 37%, P 36%, S 27%"}, {"frequency_cm-1": 338, "symmetry": "B2", "area_percent_of_strongest": 1, "kinetic_energy_and_motion": "P 37%, Co 37%, S 26%"}, {"frequency_cm-1": 339, "symmetry": "B1", "area_percent_of_strongest": 1, "kinetic_energy_and_motion": "Co 38%, P 31%, S 31%"}, {"frequency_cm-1": 348, "symmetry": "A2", "area_percent_of_strongest": "<1", "kinetic_energy_and_motion": "S 77%, P 15%"}, {"frequency_cm-1": 350, "symmetry": "B1", "area_percent_of_strongest": "<1", "kinetic_energy_and_motion": "S 63%, P 32%"}, {"frequency_cm-1": 352, "symmetry": "B2", "area_percent_of_strongest": 2, "kinetic_energy_and_motion": "S 68%, P 31%"}, {"frequency_cm-1": 365, "symmetry": "A2", "area_percent_of_strongest": 9, "kinetic_energy_and_motion": "S 70%, Co 19%"}, {"frequency_cm-1": 365, "symmetry": "B2", "area_percent_of_strongest": 8, "kinetic_energy_and_motion": "P 51%, S 26%, Co 23%; stretches Co–P"}, {"frequency_cm-1": 365, "symmetry": "B1", "area_percent_of_strongest": 23, "kinetic_energy_and_motion": "S 75%, P 17%"}, {"frequency_cm-1": 371, "symmetry": "B2", "area_percent_of_strongest": 17, "kinetic_energy_and_motion": "S 72%, P 17%"}, {"frequency_cm-1": 372, "symmetry": "A1", "area_percent_of_strongest": 100, "kinetic_energy_and_motion": "P 69%, Co 17%; stretches Co–P"}, {"frequency_cm-1": 379, "symmetry": "A2", "area_percent_of_strongest": "<1", "kinetic_energy_and_motion": "P 61%, Co 30%; stretches Co–P"}, {"frequency_cm-1": 395, "symmetry": "B1", "area_percent_of_strongest": 4, "kinetic_energy_and_motion": "P 60%, Co 21%, S 19%; stretches Co–P"}, {"frequency_cm-1": 399, "symmetry": "A1", "area_percent_of_strongest": 26, "kinetic_energy_and_motion": "Co 45%, P 42%; stretches Co–P"}, {"frequency_cm-1": 404, "symmetry": "B1", "area_percent_of_strongest": 9, "kinetic_energy_and_motion": "P 64%, Co 32%; stretches Co–P"}, {"frequency_cm-1": 405, "symmetry": "A2", "area_percent_of_strongest": 5, "kinetic_energy_and_motion": "P 77%; stretches Co–P"}, {"frequency_cm-1": 423, "symmetry": "B2", "area_percent_of_strongest": 8, "kinetic_energy_and_motion": "P 61%, Co 30%; stretches Co–P"}, {"frequency_cm-1": 444, "symmetry": "A1", "area_percent_of_strongest": 23, "kinetic_energy_and_motion": "S 53%, P 46%; stretches P–S"}, {"frequency_cm-1": 484, "symmetry": "A2", "area_percent_of_strongest": 4, "kinetic_energy_and_motion": "S 55%, P 45%; stretches P–S"}, {"frequency_cm-1": 484, "symmetry": "B1", "area_percent_of_strongest": 5, "kinetic_energy_and_motion": "S 53%, P 47%; stretches P–S"}, {"frequency_cm-1": 486, "symmetry": "B2", "area_percent_of_strongest": 3, "kinetic_energy_and_motion": "P 52%, S 47%; stretches P–S"}], "optical_modes_by_where_symmetry_allows_them": {"Raman": "9A2", "Raman and infrared": "8A1 + 8B1 + 8B2"}, "mean_electronic_permittivity": 16.68}, "ground_state": {"method": "r²SCAN", "program": "dft", "energy_above_hull_meV_per_atom": 0, "magnetic_order": "none"}, "notes_on_the_results": {"notes": ["The line at 334 cm⁻¹ is 68% as strong as the strongest, so the calculation's error could make them change places.", "In the vibration at 372 cm⁻¹, with the largest move of an atom taken as 0.1 Å, the first-order changes of length include −0.10 to +0.11 Å for Co–P (2.23 to 2.24 Å long) and −0.07 to +0.04 Å for Co–S (2.28 Å long).", "With a least direct gap of only 1.82 eV in r²SCAN, the Raman strengths are rough, and in our test a gap of 1.2 eV gave ZnO the wrong strongest line. They grow fast as a gap narrows, so any error in the gap shows in them, and a laser of 2.33 eV that is near the real gap, or above it, gives other strengths, by resonance.", "Polar modes are given at their transverse frequencies, with only the Raman area that is scattered within about 15 cm⁻¹ of those. Their longitudinal and oblique waves scatter at other frequencies, up to 497 cm⁻¹, and are left out of the lines, the total and the shares."]}, "run_times": {"this_property": ["r²SCAN DFPT Γ-point phonons, permittivity and Born charges with their ground state (12 atoms, 96 k-points, further k-points of its own for the field's response): 28 s on 16 vCPUs (AMD EPYC).", "r²SCAN DFPT Raman tensors and χ⁽²⁾ with their ground state (12 atoms, 5×5×5 k-mesh, 7×7×7 k-mesh for the density and further k-points of its own for the field's response): 4.9 min on 16 vCPUs (Intel Xeon).", "Together these used 86 vCPU-minutes."]}}